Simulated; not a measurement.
{"formula": "BaZnFe6O11", "space_group": "R-3m", "property": "orbital make-up of the electronic states", "method": {"name": "r²SCAN+U (U = 2.5 eV on Fe), with Löwdin's projections of the states", "program": "our DFT code", "known_error": "In our tests on eleven compounds of Cr to Ni, VASP's U, which acts on other orbitals than our DFT code's, gave the d states 1 to 9 points more of the valence edge, in one made the lowest empty state another band's, and moved the d states' centre up by up to 0.4 eV and the anion's p down by up to 0.6 in the five where those were compared, while another choice of orbitals often changes a share by 10 to 60% of itself."}, "notes": ["Our DFT code projects the states on free atoms' orbitals, made orthogonal by Löwdin's method, and our own script averages over energy, so counts and shares are approximate.", "A shell's centre is the mean energy of the middle 80% of its filled states, over all its element's atoms, and its marks are the means around their 10% and 90% points. Its count includes its share of the bonds, so a formally empty shell has one too.", "What a shell has below the lowest energy that is counted, as in the 2s bands of N, O and F, is left out, so its count can be short.", "In our tests against measurement (in arXiv:1505.05245 and arXiv:2007.11150), r²SCAN put the d states of Zn and Cd 1.6 to 3.2 eV too high.", "Energies are from the valence-band top, and states are counted down to −12 eV, or −17 for Ba 5p and Zn 3d. A shell may have gaps between its marks, so its centre is a mean and needn't be a level. Weight in a distant band can pull a mark far out, and the centre too.", "The U lowers the filled states of the shell that it acts on and raises the empty ones, so these figures depend on its size.", "The shares of the highest filled and the lowest empty state are means over any states that are degenerate with them. Those within 0.3 eV can differ, since a flatter band nearby can outweigh that state.", "The rest of the states lies in shells that aren't named, such as most elements' outer s, or in no orbital, as between the atoms. Most metals' empty p shells aren't projected on, so their neighbours' counts and shares take in part of that weight.", "The empty d shell of Ba is projected on for the shares, and not for the counts.", "The d shell of Ba is wide enough to take in part of the neighbours' states, so its weight in the filled states can be too high.", "These states are calculated without spin–orbit coupling, which would split Ba 5p.", "The remaining notes are on the crystal's structure and ground state.", "In our tests on oxides, the gap in r²SCAN with a U missed measured ones by 0.5 eV on average, and was about as often too wide as too narrow.", "r²SCAN+U can choose the wrong magnetic order, or give one to a crystal that really has none."], "structure": {"cell": {"a": 5.887, "c": 43.657}, "sites": [["Ba", "6c", 0, 0, 0.2008], ["Zn", "6c", 0, 0, 0.3477], ["Fe", "3a", 0, 0, 0], ["Fe", "3b", 0, 0, 0.5], ["Fe", "6c", 0, 0, 0.124], ["Fe", "6c", 0, 0, 0.4339], ["Fe", "18h", 0.1639, 0.8361, 0.7232], ["O", "6c", 0, 0, 0.0814], ["O", "6c", 0, 0, 0.302], ["O", "18h", 0.153, 0.847, 0.0293], ["O", "18h", 0.158, 0.842, 0.5287], ["O", "18h", 0.1631, 0.8369, 0.2513]], "relaxed_in": "r²SCAN+U (U = 2.5 eV on Fe)", "starting_structure": "a calculated one from the Materials Project"}, "values": {"filled_shells": {"Ba 5p": {"electrons_per_atom": 5.9, "centre_eV": -11.46, "lower_mark_eV": -11.6, "upper_mark_eV": -10.7}, "Zn 3d": {"electrons_per_atom": 9.9, "centre_eV": -4.69, "lower_mark_eV": -5.7, "upper_mark_eV": -2.4}, "Fe 3d": {"electrons_per_atom": 5.7, "centre_eV": -5.86, "lower_mark_eV": -7.3, "upper_mark_eV": -2.1}, "O 2p": {"electrons_per_atom": 5.2, "centre_eV": -3.1, "lower_mark_eV": -6.3, "upper_mark_eV": -1.0}}, "shares_within_0.3_eV_of_the_valence_band_top_percent": {"O 2p": 76, "Fe 3d": 20, "Zn 3d": 2, "the rest": 2}, "shares_within_0.3_eV_of_the_conduction_band_bottom_percent": {"Fe 3d": 92, "O 2p": 5, "the rest": 2}, "shares_of_the_highest_filled_state_percent": {"O 2p": 81, "Fe 3d": 18, "the rest": 1}, "shares_of_the_lowest_empty_state_percent": {"Fe 3d": 95, "O 2p": 3, "Ba 5d": 1, "the rest": 1}, "other_spins_edge_below_the_valence_band_top_eV": 0.5, "other_spins_edge_above_the_conduction_band_bottom_eV": 0.43, "top_and_bottom_have_opposite_spins": true}, "ground_state": {"method": "r²SCAN+U", "program": "our DFT code", "energy_above_hull_meV_per_atom": 10, "magnetic_order": "ferrimagnetic"}, "notes_on_the_results": {"notes": ["The highest energy at which Ba 5p holds most of the states is −11.26 eV, and the next band begins 2.75 eV above that.", "The remaining notes are on the crystal's structure and ground state.", "The crystal's relaxation began in space group Cm with 38 atoms in the primitive cell, and ended within 0.03 Å of the higher symmetry of space group R-3m."]}, "run_times": {"this_property": ["Our DFT code, r²SCAN+U single point with density of states, 2 runs (38 atoms, 75 k-points, 484-point k-mesh for the density of states, spin-polarised): 7.8 to 8.5 min each on 16 vCPUs (AMD EPYC).", "Of these, the runs added for the analysis of the shells (methods run: r²SCAN+U) used 2.3 vCPU-hours.", "Of these, the runs added for the analysis of the band edges (methods run: r²SCAN+U) used 2.1 vCPU-hours.", "A calculation may also rest on runs that weren't added for it."]}}